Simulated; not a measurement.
{"formula": "RbThSe2Cl", "space_group": "P2_1/m", "property": "band gap", "method": {"name": "HSE06, without phonons or spin–orbit coupling, but for the values that name the coupling", "program": "dft", "known_error": "In our tests on 150 semiconductors to which it gave 1 to 4 eV, HSE06 missed the measured gap by 0.3 eV on average, and was up to about 1 eV too narrow in ionic ones."}, "notes": ["The change that spin–orbit coupling makes to the gap is from HSE06 made self-consistent with it.", "In our tests on 16 gaps under 4 eV, HSE06 with the coupling was 0.2 eV narrower than measured on average, and it can be 1 eV narrower in an ionic crystal.", "Coordinates of k are in the reciprocal axes of the conventional cell."], "structure": {"cell": {"a": 9.144, "b": 4.304, "c": 9.198, "beta": 104.45}, "sites": [["Rb", "2e", 0.2429, 0.25, 0.3134], ["Th", "2e", 0.3318, 0.25, 0.8227], ["Se", "2e", 0.6461, 0.25, 0.375], ["Se", "2e", 0.6612, 0.25, 0.9538], ["Cl", "2e", 0.0296, 0.25, 0.7656]], "relaxed_in": "r²SCAN+rVV10", "starting_structure": "a calculated one from the Alexandria database"}, "values": {"band_gap_eV": 3.25, "gap_type": "indirect, but nearly direct", "valence_top_at": "zone-boundary point k = (0.5, 0, −0.5)", "conduction_bottom_at": "zone-boundary point k = (0.5, 0, 0)", "least_direct_gap_eV": 3.26, "least_direct_gap_at": "zone-boundary point k = (0.5, 0, 0)", "band_gap_with_spin_orbit_eV": 3.17, "gap_type_with_spin_orbit": "direct, or nearly so", "least_direct_gap_with_spin_orbit_eV": 3.17}, "ground_state": {"method": "r²SCAN+rVV10", "program": "dft", "energy_above_hull_meV_per_atom": 62, "band_gap_eV": 2.83, "band_gap_with_spin_orbit_eV": 2.78, "magnetic_order": "none"}, "run_times": {"this_property": ["HSE06 single point with band energies, 2 runs (10 atoms): 11 s (12 k-points, bands at 2 k-points) and 36 s (30 k-points, bands at 7 k-points) on 16 vCPUs (Intel Xeon).", "HSE06+SOC single point with band energies (10 atoms, 12 k-points, bands at 2 k-points): 1.9 min on 16 vCPUs (Intel Xeon).", "Together these used 42 vCPU-minutes."]}}